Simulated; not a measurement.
{"formula": "Cr2ZrO8", "space_group": "P-3m1", "property": "Seebeck coefficient against doping and temperature", "of": {"carriers": "holes"}, "method": {"name": "Boltzmann equation at a constant relaxation time, on HSE06's bands with spin–orbit coupling, as our own script fitted them to its levels and r²SCAN's", "program": "The DFT code and BoltzTraP2 26.3.1", "known_error": "In our only tests with gaps over 1 eV in r²SCAN, on three oxides and TiCoSb, whose gaps reach 2.2 eV, it fell short of all 14 measured coefficients, typically by a third."}, "notes": ["BoltzTraP2 interpolated the bands from 117 k-points that symmetry leaves distinct, and misses further points near the edges by about 4 meV.", "Each mass is that of one parabolic band with as many holes and the same conductivity or Seebeck coefficient.", "The values without an axis are for grains of all orientations side by side.", "While one sign of carrier conducts, the coefficient depends on how the relaxation time changes with energy, and not on its length. The second set of values has scattering in proportion to the density of states, which in doped crystals missed measurements by more, nearly always falling short, and sometimes had the wrong sign.", "Doping only moves the Fermi level in the static crystal's bands, which is crude at 10²¹ per cm³. Phonon drag and polarons are left out, and whether the crystal can be so doped or so heated isn't calculated.", "The remaining notes are on the crystal's structure and ground state.", "The gap in r²SCAN+rVV10 is typically 20 to 30% too narrow, by our tests."], "caution": "Some of these results are doubtful; see the notes after them.", "values": {"net_doping_per_cm3": [1e+18, 1e+19, 1e+20, 1e+21], "seebeck_coefficient_microvolt_per_K": {"300 K": [786, 588, 390, 198], "600 K": [853, 654, 456, 259], "900 K": [886, 688, 490, 292]}, "seebeck_coefficient_with_scattering_by_density_of_states_microvolt_per_K": {"300 K": [734, 536, 340, 157], "600 K": [829, 631, 433, 240], "900 K": [880, 682, 484, 288]}, "seebeck_coefficient_by_axis_microvolt_per_K": {"a": {"300 K": [790, 591, 394, 202], "600 K": [856, 658, 459, 262], "900 K": [888, 690, 491, 293]}, "c": {"300 K": [775, 577, 379, 184], "600 K": [843, 644, 446, 249], "900 K": [882, 683, 485, 287]}}, "conductivity_over_relaxation_time_1e18_per_ohm_m_s": {"300 K": [0.0075, 0.075, 0.74, 6.9], "600 K": [0.0055, 0.055, 0.55, 5.2], "900 K": [0.0045, 0.045, 0.44, 4.3]}, "conductivity_over_relaxation_time_by_axis_1e18_per_ohm_m_s": {"a": {"300 K": [0.0083, 0.083, 0.83, 7.8], "600 K": [0.0063, 0.063, 0.63, 6.0], "900 K": [0.0052, 0.052, 0.52, 5.0]}, "c": {"300 K": [0.0058, 0.058, 0.58, 5.3], "600 K": [0.0039, 0.039, 0.38, 3.6], "900 K": [0.003, 0.03, 0.3, 2.9]}}, "fermi_level_below_the_valence_band_top_eV": {"300 K": [-0.18, -0.12, -0.06, 0.01], "600 K": [-0.41, -0.29, -0.17, -0.05], "900 K": [-0.66, -0.48, -0.3, -0.12]}, "conductivity_mass_in_electron_masses": {"300 K": [3.8, 3.8, 3.8, 4.1], "600 K": [5.1, 5.1, 5.2, 5.4], "900 K": [6.3, 6.3, 6.3, 6.5]}, "seebeck_mass_in_electron_masses": {"300 K": [9.6, 9.6, 9.6, 9.4], "600 K": [8.1, 8.1, 8.1, 7.9], "900 K": [7.0, 7.0, 7.0, 6.8]}, "highest_power_factor_over_relaxation_time_1e10_W_per_m_K2_s": {"300 K": 27, "600 K": 35, "900 K": 37}, "doping_at_that_power_factor_per_cm3": {"300 K": 1e+21, "600 K": 1e+21, "900 K": 1e+21}, "seebeck_coefficient_at_that_power_factor_microvolt_per_K": {"300 K": 198, "600 K": 259, "900 K": 292}, "gap_of_these_bands_eV": 3.31}, "structure": {"cell": {"a": 5.708, "c": 5.334}, "sites": [["Cr", "2d", "1/3", "2/3", 0.3172], ["Zr", "1a", 0, 0, 0], ["O", "2d", "1/3", "2/3", 0.6112], ["O", "6i", 0.1739, 0.8261, 0.2183]], "relaxed_in": "r²SCAN+rVV10", "starting_structure": "a guess, made by putting other elements into another crystal's structure, and relaxing or resizing it with learned potentials"}, "ground_state": {"method": "r²SCAN+rVV10", "program": "dft", "energy_above_hull_meV_per_atom": 0, "magnetic_order": "none"}, "notes_on_the_results": {"notes": ["The bands are r²SCAN's, corrected by a fit to HSE06's own levels at 69 k-points. Near the edges the fit misses a point that is left out of it by about 9 meV, on average.", "The bands have a gap of 3.31 eV, against a gap of 2.29 eV in r²SCAN with spin–orbit coupling.", "Within 0.3 eV of their top, the valence bands have maxima at a point near k = (0, 0.28, 0.17) (6 valleys) and at Γ (one valley, shared by 2 bands, 0.05 eV lower). Here k is in the reciprocal axes of the conventional cell. Valleys with a barrier of under 15 meV between them count as one.", "The highest power factor is sought among the dopings of 10¹⁷ to 10²¹ per cm³ that give the coefficient the carriers' own sign, and leave the Fermi level within 0.5 eV of the gap. At 300, 600 and 900 K it is still rising at one of those limits."]}, "run_times": {"this_property": ["r²SCAN single point, 2 runs (11 atoms): 5 s (80 k-points) and 6 s (336 k-points) on 4 vCPUs (AMD EPYC).", "r²SCAN single point with band energies, 3 runs (11 atoms, 80 k-points): from 5 s (bands at 14 k-points) to 9 s (bands at 76 k-points) on 4 vCPUs (AMD EPYC), summing to 19 s.", "r²SCAN+SOC single point with band energies, 2 runs (11 atoms, 80 k-points): 21 s (bands at 42 k-points) and 33 s (bands at 115 k-points) on 16 vCPUs (Intel Xeon).", "r²SCAN+SOC single point with band energies (11 atoms, 80 k-points, bands at 7 k-points): 21 s on 4 vCPUs (Intel Xeon).", "Gaussian-process model of a hybrid's correction to the bands, 4 runs: 1 to 2 s each on 4 vCPUs (AMD EPYC), summing to 5 s.", "HSE06+SOC single point with band energies, 3 runs (11 atoms, 3×3×3 k-mesh, light settings): from 97 s (bands at 19 k-points) to 2.6 min (bands at 24 k-points) on 16 vCPUs (Intel Xeon), summing to 6.0 min.", "BoltzTraP2, band interpolation and Boltzmann transport (11 atoms, 10 bands, 117 irreducible k-points): 5 s on 4 vCPUs (AMD EPYC).", "BoltzTraP2, band interpolation and search for valleys (11 atoms, 10 bands, 117 irreducible k-points): 3 s on 4 vCPUs (AMD EPYC).", "Together these used 1.9 vCPU-hours."]}}